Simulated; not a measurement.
{"formula": "NaLiNpSe3", "space_group": "P2_1/m", "property": "Mössbauer parameters", "of": {"nucleus": "237Np"}, "method": {"name": "r²SCAN+rVV10", "program": "dft", "known_error": "In our tests its isomer shifts missed 6 measured ones by 6 mm/s on average, of a range of 92."}, "notes": ["The parameters are for atoms at rest. They are calculated with harder PAW data than usual. Velocities are for the γ ray of 59.54 keV. The coupling is eQVzz, for the ground level's tabulated quadrupole moment Q of +3886 mb (Stone, IAEA, INDC(NDS)-0833, 2021).", "The isomer shift is against NpAl₂, from the density at the nucleus by a straight line that is fitted to the measured shifts of 6 sites. So few sites, of which only one is in a metal, make the known error itself unsure. The one of Np(VI) was missed by 16 mm/s when it was left out of the fit. We haven't compared this nucleus's calculated couplings with measured ones.", "Spin–orbit coupling is left out, which can move the gradients at and beside Np. In our tests it moved some heavy elements' by next to nothing, and Bi's in Bi₂Se₃ by over half.", "The gradients are those of the magnetic state, whose order, uneven filling of the orbitals or slight distortion can give a site a gradient or an asymmetry that the structure's symmetry forbids.", "The remaining notes are on the crystal's structure and ground state.", "A partly filled 5f shell has several states in r²SCAN, and a calculation can end in one that is up to 0.1 eV per atom above the lowest, with another gap and another ranking of the magnetic orders.", "The ground state's moments on neptunium are the spins alone, without the orbital moments that spin–orbit coupling brings. The real moments on neptunium, and their order, may be quite different, or they may vanish.", "r²SCAN puts the filled 5f levels of neptunium too high and the empty ones too low, so the real gap may be much wider than r²SCAN's.", "r²SCAN+rVV10 can choose the wrong magnetic order, or give one to a crystal that really has none."], "caution": "The crystal's structure or ground state is in some doubt; see the notes after the results.", "values": {"sites": {"Np": {"isomer_shift_mm_per_s": -2, "quadrupole_coupling_mm_per_s": null}}}, "structure": {"cell": {"a": 7.13, "b": 4.152, "c": 9.777, "beta": 91.52}, "sites": [["Na", "2e", 0.0834, 0.25, 0.1781], ["Li", "2e", 0.7814, 0.25, 0.4831], ["Np", "2e", 0.4089, 0.25, 0.8138], ["Se", "2e", 0.089, 0.25, 0.6598], ["Se", "2e", 0.4342, 0.25, 0.3372], ["Se", "2e", 0.7282, 0.25, 0.0061]], "relaxed_in": "r²SCAN+rVV10", "starting_structure": "a calculated one from the Alexandria database"}, "ground_state": {"method": "r²SCAN+rVV10", "program": "dft", "energy_above_hull_meV_per_atom": 28, "magnetic_order": "antiferromagnetic"}, "notes_on_the_results": {"notes": ["At Np the calculation gives a quadrupole coupling eQVzz of +16.77 mm/s, from Vzz = +8.57 at 56° to its shortest bond (to Se) and η = 0.92, with Vzz in 10²¹ V/m².", "No quadrupole coupling is given as a value, since the f shell may be partly filled, and this calculation can't be relied on for which of its orbitals are filled.", "No hyperfine field is given, since at Np it usually comes mostly from the 5f electrons' orbital moment, which needs spin–orbit coupling.", "The remaining notes are on the crystal's structure and ground state.", "The crystal's relaxation moved far from the starting structure."]}, "run_times": {"this_property": ["r²SCAN+rVV10 single point with electric field gradients (24 atoms, 72 k-points, spin-polarised, 800 eV cutoff): 9.4 min on 16 vCPUs (Intel Xeon)."]}}